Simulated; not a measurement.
{"material": "amorphous Sn₀.₉Al₀.₁O₁.₉₅ on GaN", "family": "amorphous insulators on GaN and silicon carbide", "design": {"channel": "GaN", "host": "Sn", "guest": "Al", "share": 0.1, "nitrogen": 0}, "what": "one periodic stack of amorphous Sn₀.₉Al₀.₁O₁.₉₅ and GaN(0001), with two interfaces", "formula": "Al4Ga120Sn36H18N120O87", "method": "Quenched from the melt with the learned potential PET-MAD, and partly relaxed in r²SCAN with the channel's inner planes held. The barriers use this stack's line-up, HSE06 edges for the channel, and dielectric-dependent PBE0 edges for the vibrating glass. The channel is two mirrored halves, whose backs are capped with hydrogen and face each other across a gap.", "check_against_measurements": {"summary": "Barriers for holes were compared with 18 photoemission values from three groups, mostly of simple oxides on GaN. A change of insulator within one group's values was 0.63 eV off, against 1.03 eV for predicting no change, but among the metal oxides alone it was hardly better than predicting no change. Barriers for electrons failed the same check (1.6 eV off, no better than no change), and oxynitrides, the interface's own dipole and the other properties are unchecked.", "properties": {"barrier for holes": {"bar": "missed, with an error in a change of 0.63 eV, where 0.5 was allowed and predicting no change gives 1.03", "least_change_taken_as_resolved": "0.65 eV"}}, "failed": {"barrier for electrons": "an error in a change of 1.63 eV, against a bar of 0.50 and 1.60 for predicting no change"}}, "known_limit": "Against 12 measured cases on GaN and SiC, ten of this method's conduction edges were within about 0.8 eV, as often high as low. MgO's was about 3 eV too low, and that of an oxide of Al and Ti 1.5 eV too high. So a change in the barrier for electrons between insulators was no better than predicting none.", "caveats": ["By our own rule, a cell is partly crystallised if its cations' strongest Bragg peak is over half a perfect crystal's. Glassy ones have 0.15 to 0.4 of it, and some lie between.", "The hybrid's gaps of these glasses can miss those of real films by about 2 eV either way. Silica's is 9.9 eV against a measured 8.9 (Afanas'ev and Stesmans, 2000), and MgO's barriers on GaN are 2.3 eV for holes and 0.1 for electrons, against a measured 1.2 and 2.8 (Supardan and colleagues, 2019)."], "quench_ps": 13.8, "partly_crystallised": false, "strongest_bragg_peak_of_the_cations": 0.309, "barriers_ev": {"electrons": -1.101, "holes": 1.195}, "r2scan_gap_at_one_k_point_ev": 1.561, "largest_force_left_ev_angstrom": 0.1, "structure_from_learned_potential": {"lattice_angstrom": [[9.567, 5.524, 0.0], [-9.567, 5.524, 0.0], [0.0, 0.0, 46.621]], "sites_fractional": [["Ga", 0.0025, 0.5007, 0.6021], ["Ga", 0.164, 0.8334, 0.5992], ["Ga", 0.0006, 0.001, 0.6024], ["Ga", 0.167, 0.3389, 0.605], ["Ga", 0.334, 0.6718, 0.6013], ["Ga", 0.3332, 0.1654, 0.601], ["Ga", 0.497, 0.4972, 0.6025], ["Ga", 0.6675, 0.8329, 0.6041], ["Ga", 0.5034, 0.0025, 0.6016], ["Ga", 0.6687, 0.3356, 0.6006], ["Ga", 0.8326, 0.6672, 0.6026], ["Ga", 0.8352, 0.168, 0.6016], ["N", 0.1662, 0.6671, 0.5874], ["N", 0.3336, 0.9997, 0.5874], ["N", 0.1669, 0.1715, 0.5894], ["N", 0.3325, 0.502, 0.5888], ["N", 0.5029, 0.8342, 0.5882], ["N", 0.4995, 0.3329, 0.588], ["N", 0.6638, 0.6631, 0.5887], ["N", 0.8336, 0.0002, 0.5887], ["N", 0.6702, 0.1702, 0.5872], ["N", 0.8367, 0.5031, 0.5883], ["N", 0.9963, 0.8335, 0.5873], ["N", 0.0024, 0.3349, 0.5881], ["Ga", 0.1666, 0.6662, 0.5459], ["Ga", 0.3339, 0.0002, 0.5459], ["Ga", 0.1662, 0.1678, 0.547], ["Ga", 0.3328, 0.4997, 0.5469], ["Ga", 0.501, 0.8334, 0.5466], ["Ga", 0.5, 0.3336, 0.5462], ["Ga", 0.6662, 0.6663, 0.5469], ["Ga", 0.833, 0.9997, 0.5468], ["Ga", 0.6674, 0.1671, 0.546], ["Ga", 0.8343, 0.5009, 0.5464], ["Ga", 0.9988, 0.8332, 0.5459], ["Ga", 0.0008, 0.3335, 0.5466], ["N", 0.0, 0.5, 0.5324], ["N", 0.1667, 0.8333, 0.5324], ["N", 0.0, 0.0, 0.5324], ["N", 0.1667, 0.3333, 0.5324], ["N", 0.3333, 0.6667, 0.5324], ["N", 0.3333, 0.1667, 0.5324], ["N", 0.5, 0.5, 0.5324], ["N", 0.6667, 0.8333, 0.5324], ["N", 0.5, 0.0, 0.5324], ["N", 0.6667, 0.3333, 0.5324], ["N", 0.8333, 0.6667, 0.5324], ["N", 0.8333, 0.1667, 0.5324], ["Ga", 0.0, 0.5, 0.4904], ["Ga", 0.1667, 0.8333, 0.4904], ["Ga", 0.0, 0.0, 0.4904], ["Ga", 0.1667, 0.3333, 0.4904], ["Ga", 0.3333, 0.6667, 0.4904], ["Ga", 0.3333, 0.1667, 0.4904], ["Ga", 0.5, 0.5, 0.4904], ["Ga", 0.6667, 0.8333, 0.4904], ["Ga", 0.5, 0.0, 0.4904], ["Ga", 0.6667, 0.3333, 0.4904], ["Ga", 0.8333, 0.6667, 0.4904], ["Ga", 0.8333, 0.1667, 0.4904], ["N", 0.1667, 0.6667, 0.4767], ["N", 0.3333, 1.0, 0.4767], ["N", 0.1667, 0.1667, 0.4767], ["N", 0.3333, 0.5, 0.4767], ["N", 0.5, 0.8333, 0.4767], ["N", 0.5, 0.3333, 0.4767], ["N", 0.6667, 0.6667, 0.4767], ["N", 0.8333, 1.0, 0.4767], ["N", 0.6667, 0.1667, 0.4767], ["N", 0.8333, 0.5, 0.4767], ["N", 0.0, 0.8333, 0.4767], ["N", 1.0, 0.3333, 0.4767], ["Ga", 0.1667, 0.6667, 0.4347], ["Ga", 0.3333, 1.0, 0.4347], ["Ga", 0.1667, 0.1667, 0.4347], ["Ga", 0.3333, 0.5, 0.4347], ["Ga", 0.5, 0.8333, 0.4347], ["Ga", 0.5, 0.3333, 0.4347], ["Ga", 0.6667, 0.6667, 0.4347], ["Ga", 0.8333, 1.0, 0.4347], ["Ga", 0.6667, 0.1667, 0.4347], ["Ga", 0.8333, 0.5, 0.4347], ["Ga", 0.0, 0.8333, 0.4347], ["Ga", 1.0, 0.3333, 0.4347], ["N", 0.0, 0.5, 0.421], ["N", 0.1667, 0.8333, 0.421], ["N", 0.0, 0.0, 0.421], ["N", 0.1667, 0.3333, 0.421], ["N", 0.3333, 0.6667, 0.421], ["N", 0.3333, 0.1667, 0.421], ["N", 0.5, 0.5, 0.421], ["N", 0.6667, 0.8333, 0.421], ["N", 0.5, 0.0, 0.421], ["N", 0.6667, 0.3333, 0.421], ["N", 0.8333, 0.6667, 0.421], ["N", 0.8333, 0.1667, 0.421], ["Ga", 0.0, 0.5, 0.379], ["Ga", 0.1667, 0.8333, 0.379], ["Ga", 0.0, 0.0, 0.379], ["Ga", 0.1667, 0.3333, 0.379], ["Ga", 0.3333, 0.6667, 0.379], ["Ga", 0.3333, 0.1667, 0.379], ["Ga", 0.5, 0.5, 0.379], ["Ga", 0.6667, 0.8333, 0.379], ["Ga", 0.5, 0.0, 0.379], ["Ga", 0.6667, 0.3333, 0.379], ["Ga", 0.8333, 0.6667, 0.379], ["Ga", 0.8333, 0.1667, 0.379], ["N", 0.1667, 0.6667, 0.3653], ["N", 0.3333, 1.0, 0.3653], ["N", 0.1667, 0.1667, 0.3653], ["N", 0.3333, 0.5, 0.3653], ["N", 0.5, 0.8333, 0.3653], ["N", 0.5, 0.3333, 0.3653], ["N", 0.6667, 0.6667, 0.3653], ["N", 0.8333, 1.0, 0.3653], ["N", 0.6667, 0.1667, 0.3653], ["N", 0.8333, 0.5, 0.3653], ["N", 0.0, 0.8333, 0.3653], ["N", 1.0, 0.3333, 0.3653], ["H", 0.3333, 1.0, 0.3434], ["H", 0.1667, 0.1667, 0.3434], ["H", 0.3333, 0.5, 0.3434], ["H", 0.5, 0.8333, 0.3434], ["H", 0.6667, 0.6667, 0.3434], ["H", 0.6667, 0.1667, 0.3434], ["H", 0.8333, 0.5, 0.3434], ["H", 0.0, 0.8333, 0.3434], ["H", 1.0, 0.3333, 0.3434], ["Ga", 0.9977, 0.4953, 0.0004], ["Ga", 0.1698, 0.8333, 1.0], ["Ga", 0.0023, 0.9985, 0.0002], ["Ga", 0.1664, 0.331, 0.0012], ["Ga", 0.3333, 0.6651, 0.0025], ["Ga", 0.3346, 0.1669, 0.9995], ["Ga", 0.5019, 0.5003, 0.0011], ["Ga", 0.6719, 0.8358, 0.0003], ["Ga", 0.4986, 0.998, 0.9991], ["Ga", 0.6642, 0.3307, 0.0003], ["Ga", 0.8305, 0.6634, 0.9974], ["Ga", 0.8348, 0.1667, 0.9996], ["N", 0.1646, 0.664, 0.0137], ["N", 0.3336, 0.9987, 0.0142], ["N", 0.1668, 0.1637, 0.014], ["N", 0.334, 0.4992, 0.0149], ["N", 0.5019, 0.8334, 0.0137], ["N", 0.5011, 0.3333, 0.0145], ["N", 0.6721, 0.67, 0.0143], ["N", 0.8373, 0.0028, 0.0136], ["N", 0.6664, 0.1635, 0.0134], ["N", 0.8319, 0.4988, 0.013], ["N", 0.0001, 0.8295, 0.013], ["N", 0.9977, 0.3305, 0.0149], ["Ga", 0.166, 0.6664, 0.0557], ["Ga", 0.3335, 0.0, 0.0554], ["Ga", 0.1669, 0.166, 0.0555], ["Ga", 0.3336, 0.4996, 0.0561], ["Ga", 0.5008, 0.8341, 0.0555], ["Ga", 0.5001, 0.3331, 0.0557], ["Ga", 0.6683, 0.6674, 0.0555], ["Ga", 0.8342, 0.0008, 0.0555], ["Ga", 0.6667, 0.166, 0.0552], ["Ga", 0.833, 0.5004, 0.0551], ["Ga", 0.9996, 0.8323, 0.0549], ["Ga", 0.9994, 0.3326, 0.0559], ["N", 0.0, 0.5, 0.0694], ["N", 0.1667, 0.8333, 0.0694], ["N", 0.0, 0.0, 0.0694], ["N", 0.1667, 0.3333, 0.0694], ["N", 0.3333, 0.6667, 0.0694], ["N", 0.3333, 0.1667, 0.0694], ["N", 0.5, 0.5, 0.0694], ["N", 0.6667, 0.8333, 0.0694], ["N", 0.5, 0.0, 0.0694], ["N", 0.6667, 0.3333, 0.0694], ["N", 0.8333, 0.6667, 0.0694], ["N", 0.8333, 0.1667, 0.0694], ["Ga", 0.0, 0.5, 0.1114], ["Ga", 0.1667, 0.8333, 0.1114], ["Ga", 0.0, 0.0, 0.1114], ["Ga", 0.1667, 0.3333, 0.1114], ["Ga", 0.3333, 0.6667, 0.1114], ["Ga", 0.3333, 0.1667, 0.1114], ["Ga", 0.5, 0.5, 0.1114], ["Ga", 0.6667, 0.8333, 0.1114], ["Ga", 0.5, 0.0, 0.1114], ["Ga", 0.6667, 0.3333, 0.1114], ["Ga", 0.8333, 0.6667, 0.1114], ["Ga", 0.8333, 0.1667, 0.1114], ["N", 0.1667, 0.6667, 0.1251], ["N", 0.3333, 1.0, 0.1251], ["N", 0.1667, 0.1667, 0.1251], ["N", 0.3333, 0.5, 0.1251], ["N", 0.5, 0.8333, 0.1251], ["N", 0.5, 0.3333, 0.1251], ["N", 0.6667, 0.6667, 0.1251], ["N", 0.8333, 1.0, 0.1251], ["N", 0.6667, 0.1667, 0.1251], ["N", 0.8333, 0.5, 0.1251], ["N", 0.0, 0.8333, 0.1251], ["N", 1.0, 0.3333, 0.1251], ["Ga", 0.1667, 0.6667, 0.1671], ["Ga", 0.3333, 1.0, 0.1671], ["Ga", 0.1667, 0.1667, 0.1671], ["Ga", 0.3333, 0.5, 0.1671], ["Ga", 0.5, 0.8333, 0.1671], ["Ga", 0.5, 0.3333, 0.1671], ["Ga", 0.6667, 0.6667, 0.1671], ["Ga", 0.8333, 1.0, 0.1671], ["Ga", 0.6667, 0.1667, 0.1671], ["Ga", 0.8333, 0.5, 0.1671], ["Ga", 0.0, 0.8333, 0.1671], ["Ga", 1.0, 0.3333, 0.1671], ["N", 0.0, 0.5, 0.1809], ["N", 0.1667, 0.8333, 0.1809], ["N", 0.0, 0.0, 0.1809], ["N", 0.1667, 0.3333, 0.1809], ["N", 0.3333, 0.6667, 0.1809], ["N", 0.3333, 0.1667, 0.1809], ["N", 0.5, 0.5, 0.1809], ["N", 0.6667, 0.8333, 0.1809], ["N", 0.5, 0.0, 0.1809], ["N", 0.6667, 0.3333, 0.1809], ["N", 0.8333, 0.6667, 0.1809], ["N", 0.8333, 0.1667, 0.1809], ["Ga", 0.0, 0.5, 0.2228], ["Ga", 0.1667, 0.8333, 0.2228], ["Ga", 0.0, 0.0, 0.2228], ["Ga", 0.1667, 0.3333, 0.2228], ["Ga", 0.3333, 0.6667, 0.2228], ["Ga", 0.3333, 0.1667, 0.2228], ["Ga", 0.5, 0.5, 0.2228], ["Ga", 0.6667, 0.8333, 0.2228], ["Ga", 0.5, 0.0, 0.2228], ["Ga", 0.6667, 0.3333, 0.2228], ["Ga", 0.8333, 0.6667, 0.2228], ["Ga", 0.8333, 0.1667, 0.2228], ["N", 0.1667, 0.6667, 0.2366], ["N", 0.3333, 1.0, 0.2366], ["N", 0.1667, 0.1667, 0.2366], ["N", 0.3333, 0.5, 0.2366], ["N", 0.5, 0.8333, 0.2366], ["N", 0.5, 0.3333, 0.2366], ["N", 0.6667, 0.6667, 0.2366], ["N", 0.8333, 1.0, 0.2366], ["N", 0.6667, 0.1667, 0.2366], ["N", 0.8333, 0.5, 0.2366], ["N", 0.0, 0.8333, 0.2366], ["N", 1.0, 0.3333, 0.2366], ["H", 0.3333, 1.0, 0.2584], ["H", 0.1667, 0.1667, 0.2584], ["H", 0.3333, 0.5, 0.2584], ["H", 0.5, 0.8333, 0.2584], ["H", 0.6667, 0.6667, 0.2584], ["H", 0.6667, 0.1667, 0.2584], ["H", 0.8333, 0.5, 0.2584], ["H", 0.0, 0.8333, 0.2584], ["H", 1.0, 0.3333, 0.2584], ["O", 0.4884, 0.5819, 0.8687], ["Sn", 0.3288, 0.8354, 0.9327], ["Sn", 0.6666, 0.1689, 0.6619], ["O", 0.4749, 0.607, 0.7532], ["Al", 0.0157, 0.8328, 0.9454], ["O", 0.3393, 0.1765, 0.9613], ["O", 0.2915, 0.9991, 0.7381], ["O", 0.526, 0.0139, 0.6394], ["O", 0.1782, 0.6668, 0.7456], ["O", 0.0099, 0.5023, 0.6424], ["O", 0.3131, 0.297, 0.7529], ["O", 0.4826, 0.3239, 0.9053], ["O", 0.4717, 0.7881, 0.9145], ["Sn", 0.1544, 0.5844, 0.8235], ["Sn", 0.9344, 0.9412, 0.8404], ["O", 0.8331, 0.3377, 0.6811], ["Sn", 0.8131, 0.5069, 0.6691], ["O", 0.5306, 0.529, 0.9634], ["Sn", 0.5998, 0.2917, 0.8751], ["Sn", 0.8377, 0.1221, 0.7188], ["O", 0.1345, 0.9968, 0.8431], ["Sn", 0.8551, 0.0113, 0.9355], ["O", 0.6547, 0.6894, 0.9129], ["O", 0.4903, 0.6639, 0.6983], ["O", 0.6191, 0.4559, 0.686], ["O", 0.9892, 0.6267, 0.6898], ["O", 0.9996, 0.3577, 0.9101], ["Sn", 0.4717, 0.1653, 0.9359], ["O", 0.7522, 0.0174, 0.7546], ["O", 0.3523, 0.4041, 0.696], ["Al", 0.6147, 0.7216, 0.7801], ["Sn", 0.0294, 0.471, 0.7568], ["Sn", 0.4435, 0.0125, 0.7123], ["O", 0.6616, 0.3122, 0.9608], ["O", 0.5693, 0.9237, 0.8543], ["O", 0.7547, 0.9745, 0.8999], ["O", 0.1578, 0.3698, 0.6448], ["O", 0.5041, 0.3557, 0.845], ["O", 0.4394, 0.8544, 0.7386], ["Sn", 0.6043, 0.8057, 0.8808], ["Sn", 0.2993, 0.1896, 0.8416], ["O", 0.9925, 0.464, 0.9612], ["Sn", 0.4084, 0.9247, 0.8389], ["O", 0.8283, 0.1585, 0.9585], ["O", 0.285, 0.8873, 0.6842], ["O", 0.7594, 0.2899, 0.8568], ["Sn", 0.0311, 0.5327, 0.8851], ["Sn", 0.34, 0.645, 0.7287], ["Al", 0.401, 0.4256, 0.8921], ["O", 0.1826, 0.4346, 0.7427], ["O", 0.7162, 0.5203, 0.8751], ["O", 0.2506, 0.2833, 0.8125], ["O", 0.3203, 0.6748, 0.6411], ["O", 0.0983, 0.7225, 0.7979], ["O", 0.0122, 0.8855, 0.6907], ["O", 0.8683, 0.8372, 0.805], ["O", 0.1162, 0.4397, 0.8604], ["Sn", 0.9138, 0.8802, 0.7285], ["Sn", 0.6292, 0.5716, 0.8413], ["O", 0.5403, 0.5725, 0.8035], ["O", 0.3948, 0.9444, 0.7955], ["Sn", 0.341, 0.4315, 0.7834], ["O", 0.7507, 0.7288, 0.7574], ["O", 0.6463, 0.2085, 0.9108], ["O", 0.4736, 0.9925, 0.9599], ["O", 0.6784, 0.8195, 0.6425], ["Sn", 0.5112, 0.6683, 0.9418], ["O", 0.2611, 0.7395, 0.851], ["Sn", 0.896, 0.6947, 0.7847], ["Sn", 0.1694, 0.4768, 0.9398], ["Sn", 0.1602, 0.6884, 0.6664], ["Sn", 0.0525, 0.2429, 0.8789], ["O", 0.4494, 0.458, 0.6417], ["O", 0.9448, 0.1204, 0.8471], ["O", 0.3502, 0.9963, 0.9109], ["O", 0.6706, 0.3424, 0.6403], ["O", 0.6849, 0.2576, 0.7942], ["O", 0.221, 0.5771, 0.6916], ["Sn", 0.8331, 0.8358, 0.666], ["Sn", 0.8203, 0.3199, 0.9368], ["O", 0.7784, 0.7014, 0.7025], ["O", 0.276, 0.5659, 0.7952], ["O", 0.2486, 0.1506, 0.6925], ["O", 0.325, 0.1495, 0.6405], ["O", 0.3297, 0.6659, 0.9617], ["O", 0.9794, 0.5664, 0.8464], ["Sn", 0.6964, 0.3331, 0.7546], ["O", 0.6479, 0.0567, 0.6977], ["O", 0.8138, 0.9446, 0.7], ["O", 0.8252, 0.662, 0.6427], ["O", 0.1434, 0.8218, 0.6384], ["O", 0.8592, 0.6751, 0.9577], ["O", 0.8606, 0.3049, 0.7401], ["O", 0.158, 0.3275, 0.9631], ["O", 0.8494, 0.1918, 0.641], ["Sn", 0.5921, 0.5683, 0.7191], ["O", 0.0078, 0.0921, 0.7378], ["O", 0.0291, 0.1309, 0.9132], ["O", 0.0159, 0.2563, 0.695], ["O", 0.9745, 0.8008, 0.9091], ["O", 0.9805, 0.9634, 0.9605], ["O", 0.0262, 0.8316, 0.7555], ["O", 0.8768, 0.526, 0.7621], ["Sn", 0.3461, 0.5354, 0.6651], ["O", 0.1751, 0.6406, 0.9156], ["Sn", 0.1765, 0.9849, 0.6657], ["Sn", 0.7937, 0.6275, 0.9123], ["Sn", 0.5773, 0.9855, 0.7717], ["O", 0.8698, 0.4943, 0.9123], ["O", 0.9943, 0.4244, 0.8002], ["Sn", 0.2188, 0.8493, 0.7655], ["O", 0.5096, 0.1789, 0.686], ["O", 0.6774, 0.8509, 0.9607], ["O", 0.2539, 0.2838, 0.8747], ["O", 0.0076, 0.9835, 0.6417], ["O", 0.5956, 0.4309, 0.7461], ["O", 0.5656, 0.1311, 0.7466], ["O", 0.3422, 0.497, 0.9189], ["Al", 0.9872, 0.3338, 0.6623], ["Sn", 0.8207, 0.3968, 0.8214], ["O", 0.4264, 0.1052, 0.8527], ["Sn", 0.4324, 0.2985, 0.6715], ["Sn", 0.1809, 0.2531, 0.7204], ["O", 0.1643, 0.83, 0.9596], ["O", 0.5792, 0.8415, 0.7955], ["O", 0.7499, 0.7817, 0.8562], ["O", 0.7694, 0.5482, 0.8144]]}, "structure_after_r2scan": {"lattice_angstrom": [[9.567, 5.524, 0.0], [-9.567, 5.524, 0.0], [0.0, 0.0, 46.621]], "sites_fractional": [["Ga", 0.0033, 0.5021, 0.6019], ["Ga", 0.1646, 0.8344, 0.599], ["Ga", 0.0015, 0.0023, 0.602], ["Ga", 0.1677, 0.3401, 0.6044], ["Ga", 0.3352, 0.6734, 0.6009], ["Ga", 0.3342, 0.1666, 0.6006], ["Ga", 0.4979, 0.4985, 0.6021], ["Ga", 0.6691, 0.8341, 0.6036], ["Ga", 0.5042, 0.0036, 0.6015], ["Ga", 0.6693, 0.3368, 0.6005], ["Ga", 0.8334, 0.6682, 0.6023], ["Ga", 0.8361, 0.1693, 0.6013], ["N", 0.167, 0.6683, 0.5874], ["N", 0.3344, 0.0006, 0.5874], ["N", 0.1679, 0.1727, 0.5893], ["N", 0.3335, 0.5034, 0.5887], ["N", 0.5042, 0.8358, 0.5882], ["N", 0.5004, 0.3342, 0.588], ["N", 0.665, 0.6641, 0.5886], ["N", 0.8348, 0.0017, 0.5885], ["N", 0.671, 0.1714, 0.5872], ["N", 0.8374, 0.5041, 0.5883], ["N", 0.9972, 0.8345, 0.5872], ["N", 0.0032, 0.3365, 0.5881], ["Ga", 0.1666, 0.6663, 0.5458], ["Ga", 0.3341, 0.0002, 0.5458], ["Ga", 0.1663, 0.1679, 0.5468], ["Ga", 0.3329, 0.4999, 0.5466], ["Ga", 0.5012, 0.8337, 0.5465], ["Ga", 0.5001, 0.3338, 0.546], ["Ga", 0.6663, 0.6664, 0.5467], ["Ga", 0.8332, 0.9999, 0.5466], ["Ga", 0.6674, 0.1672, 0.5459], ["Ga", 0.8344, 0.5011, 0.5463], ["Ga", 0.9988, 0.8333, 0.5458], ["Ga", 0.0008, 0.3337, 0.5464], ["N", 0.0, 0.5, 0.5324], ["N", 0.1667, 0.8333, 0.5324], ["N", 0.0, 0.0, 0.5324], ["N", 0.1667, 0.3333, 0.5324], ["N", 0.3333, 0.6667, 0.5324], ["N", 0.3333, 0.1667, 0.5324], ["N", 0.5, 0.5, 0.5324], ["N", 0.6667, 0.8333, 0.5324], ["N", 0.5, 0.0, 0.5324], ["N", 0.6667, 0.3333, 0.5324], ["N", 0.8333, 0.6667, 0.5324], ["N", 0.8333, 0.1667, 0.5324], ["Ga", 0.0, 0.5, 0.4904], ["Ga", 0.1667, 0.8333, 0.4904], ["Ga", 0.0, 0.0, 0.4904], ["Ga", 0.1667, 0.3333, 0.4904], ["Ga", 0.3333, 0.6667, 0.4904], ["Ga", 0.3333, 0.1667, 0.4904], ["Ga", 0.5, 0.5, 0.4904], ["Ga", 0.6667, 0.8333, 0.4904], ["Ga", 0.5, 0.0, 0.4904], ["Ga", 0.6667, 0.3333, 0.4904], ["Ga", 0.8333, 0.6667, 0.4904], ["Ga", 0.8333, 0.1667, 0.4904], ["N", 0.1667, 0.6667, 0.4767], ["N", 0.3333, 1.0, 0.4767], ["N", 0.1667, 0.1667, 0.4767], ["N", 0.3333, 0.5, 0.4767], ["N", 0.5, 0.8333, 0.4767], ["N", 0.5, 0.3333, 0.4767], ["N", 0.6667, 0.6667, 0.4767], ["N", 0.8333, 1.0, 0.4767], ["N", 0.6667, 0.1667, 0.4767], ["N", 0.8333, 0.5, 0.4767], ["N", 0.0, 0.8333, 0.4767], ["N", 1.0, 0.3333, 0.4767], ["Ga", 0.1667, 0.6667, 0.4347], ["Ga", 0.3333, 1.0, 0.4347], ["Ga", 0.1667, 0.1667, 0.4347], ["Ga", 0.3333, 0.5, 0.4347], ["Ga", 0.5, 0.8333, 0.4347], ["Ga", 0.5, 0.3333, 0.4347], ["Ga", 0.6667, 0.6667, 0.4347], ["Ga", 0.8333, 1.0, 0.4347], ["Ga", 0.6667, 0.1667, 0.4347], ["Ga", 0.8333, 0.5, 0.4347], ["Ga", 0.0, 0.8333, 0.4347], ["Ga", 1.0, 0.3333, 0.4347], ["N", 0.0, 0.5, 0.421], ["N", 0.1667, 0.8333, 0.421], ["N", 0.0, 0.0, 0.421], ["N", 0.1667, 0.3333, 0.421], ["N", 0.3333, 0.6667, 0.421], ["N", 0.3333, 0.1667, 0.421], ["N", 0.5, 0.5, 0.421], ["N", 0.6667, 0.8333, 0.421], ["N", 0.5, 0.0, 0.421], ["N", 0.6667, 0.3333, 0.421], ["N", 0.8333, 0.6667, 0.421], ["N", 0.8333, 0.1667, 0.421], ["Ga", 0.0, 0.5, 0.379], ["Ga", 0.1667, 0.8333, 0.379], ["Ga", 0.0, 0.0, 0.379], ["Ga", 0.1667, 0.3333, 0.379], ["Ga", 0.3333, 0.6667, 0.379], ["Ga", 0.3333, 0.1667, 0.379], ["Ga", 0.5, 0.5, 0.379], ["Ga", 0.6667, 0.8333, 0.379], ["Ga", 0.5, 0.0, 0.379], ["Ga", 0.6667, 0.3333, 0.379], ["Ga", 0.8333, 0.6667, 0.379], ["Ga", 0.8333, 0.1667, 0.379], ["N", 0.1667, 0.6667, 0.3653], ["N", 0.3333, 1.0, 0.3653], ["N", 0.1667, 0.1667, 0.3653], ["N", 0.3333, 0.5, 0.3653], ["N", 0.5, 0.8333, 0.3653], ["N", 0.5, 0.3333, 0.3653], ["N", 0.6667, 0.6667, 0.3653], ["N", 0.8333, 1.0, 0.3653], ["N", 0.6667, 0.1667, 0.3653], ["N", 0.8333, 0.5, 0.3653], ["N", 0.0, 0.8333, 0.3653], ["N", 1.0, 0.3333, 0.3653], ["H", 0.3333, 1.0, 0.3434], ["H", 0.1667, 0.1667, 0.3434], ["H", 0.3333, 0.5, 0.3434], ["H", 0.5, 0.8333, 0.3434], ["H", 0.6667, 0.6667, 0.3434], ["H", 0.6667, 0.1667, 0.3434], ["H", 0.8333, 0.5, 0.3434], ["H", 0.0, 0.8333, 0.3434], ["H", 1.0, 0.3333, 0.3434], ["Ga", 0.9959, 0.4941, 0.0006], ["Ga", 0.1679, 0.8325, 0.9999], ["Ga", 0.0005, 0.9976, 0.0003], ["Ga", 0.1648, 0.3305, 0.0011], ["Ga", 0.3309, 0.6641, 0.0024], ["Ga", 0.3331, 0.1666, 0.9994], ["Ga", 0.5001, 0.4998, 0.0011], ["Ga", 0.6695, 0.8344, 0.0002], ["Ga", 0.4964, 0.9968, 0.9989], ["Ga", 0.6619, 0.3297, 0.0004], ["Ga", 0.829, 0.6623, 0.9977], ["Ga", 0.8327, 0.1655, 0.9998], ["N", 0.1629, 0.6634, 0.0135], ["N", 0.3319, 0.9981, 0.0139], ["N", 0.1654, 0.1633, 0.0137], ["N", 0.3322, 0.4988, 0.0147], ["N", 0.4998, 0.8322, 0.0134], ["N", 0.4993, 0.3329, 0.0142], ["N", 0.6704, 0.6691, 0.0141], ["N", 0.8353, 0.0012, 0.0134], ["N", 0.6643, 0.1623, 0.0132], ["N", 0.8303, 0.4977, 0.0129], ["N", 0.9986, 0.8289, 0.0129], ["N", 0.9962, 0.3294, 0.0147], ["Ga", 0.1658, 0.6664, 0.0558], ["Ga", 0.3333, 0.0, 0.0554], ["Ga", 0.1668, 0.1661, 0.0555], ["Ga", 0.3334, 0.4996, 0.0561], ["Ga", 0.5006, 0.834, 0.0556], ["Ga", 0.4998, 0.3331, 0.0557], ["Ga", 0.668, 0.6673, 0.0555], ["Ga", 0.8339, 0.0006, 0.0555], ["Ga", 0.6663, 0.1659, 0.0553], ["Ga", 0.8327, 0.5002, 0.0552], ["Ga", 0.9995, 0.8322, 0.0551], ["Ga", 0.9993, 0.3326, 0.056], ["N", 0.0, 0.5, 0.0694], ["N", 0.1667, 0.8333, 0.0694], ["N", 0.0, 0.0, 0.0694], ["N", 0.1667, 0.3333, 0.0694], ["N", 0.3333, 0.6667, 0.0694], ["N", 0.3333, 0.1667, 0.0694], ["N", 0.5, 0.5, 0.0694], ["N", 0.6667, 0.8333, 0.0694], ["N", 0.5, 0.0, 0.0694], ["N", 0.6667, 0.3333, 0.0694], ["N", 0.8333, 0.6667, 0.0694], ["N", 0.8333, 0.1667, 0.0694], ["Ga", 0.0, 0.5, 0.1114], ["Ga", 0.1667, 0.8333, 0.1114], ["Ga", 0.0, 0.0, 0.1114], ["Ga", 0.1667, 0.3333, 0.1114], ["Ga", 0.3333, 0.6667, 0.1114], ["Ga", 0.3333, 0.1667, 0.1114], ["Ga", 0.5, 0.5, 0.1114], ["Ga", 0.6667, 0.8333, 0.1114], ["Ga", 0.5, 0.0, 0.1114], ["Ga", 0.6667, 0.3333, 0.1114], ["Ga", 0.8333, 0.6667, 0.1114], ["Ga", 0.8333, 0.1667, 0.1114], ["N", 0.1667, 0.6667, 0.1251], ["N", 0.3333, 1.0, 0.1251], ["N", 0.1667, 0.1667, 0.1251], ["N", 0.3333, 0.5, 0.1251], ["N", 0.5, 0.8333, 0.1251], ["N", 0.5, 0.3333, 0.1251], ["N", 0.6667, 0.6667, 0.1251], ["N", 0.8333, 1.0, 0.1251], ["N", 0.6667, 0.1667, 0.1251], ["N", 0.8333, 0.5, 0.1251], ["N", 0.0, 0.8333, 0.1251], ["N", 1.0, 0.3333, 0.1251], ["Ga", 0.1667, 0.6667, 0.1671], ["Ga", 0.3333, 1.0, 0.1671], ["Ga", 0.1667, 0.1667, 0.1671], ["Ga", 0.3333, 0.5, 0.1671], ["Ga", 0.5, 0.8333, 0.1671], ["Ga", 0.5, 0.3333, 0.1671], ["Ga", 0.6667, 0.6667, 0.1671], ["Ga", 0.8333, 1.0, 0.1671], ["Ga", 0.6667, 0.1667, 0.1671], ["Ga", 0.8333, 0.5, 0.1671], ["Ga", 0.0, 0.8333, 0.1671], ["Ga", 1.0, 0.3333, 0.1671], ["N", 0.0, 0.5, 0.1809], ["N", 0.1667, 0.8333, 0.1809], ["N", 0.0, 0.0, 0.1809], ["N", 0.1667, 0.3333, 0.1809], ["N", 0.3333, 0.6667, 0.1809], ["N", 0.3333, 0.1667, 0.1809], ["N", 0.5, 0.5, 0.1809], ["N", 0.6667, 0.8333, 0.1809], ["N", 0.5, 0.0, 0.1809], ["N", 0.6667, 0.3333, 0.1809], ["N", 0.8333, 0.6667, 0.1809], ["N", 0.8333, 0.1667, 0.1809], ["Ga", 0.0, 0.5, 0.2228], ["Ga", 0.1667, 0.8333, 0.2228], ["Ga", 0.0, 0.0, 0.2228], ["Ga", 0.1667, 0.3333, 0.2228], ["Ga", 0.3333, 0.6667, 0.2228], ["Ga", 0.3333, 0.1667, 0.2228], ["Ga", 0.5, 0.5, 0.2228], ["Ga", 0.6667, 0.8333, 0.2228], ["Ga", 0.5, 0.0, 0.2228], ["Ga", 0.6667, 0.3333, 0.2228], ["Ga", 0.8333, 0.6667, 0.2228], ["Ga", 0.8333, 0.1667, 0.2228], ["N", 0.1667, 0.6667, 0.2366], ["N", 0.3333, 1.0, 0.2366], ["N", 0.1667, 0.1667, 0.2366], ["N", 0.3333, 0.5, 0.2366], ["N", 0.5, 0.8333, 0.2366], ["N", 0.5, 0.3333, 0.2366], ["N", 0.6667, 0.6667, 0.2366], ["N", 0.8333, 1.0, 0.2366], ["N", 0.6667, 0.1667, 0.2366], ["N", 0.8333, 0.5, 0.2366], ["N", 0.0, 0.8333, 0.2366], ["N", 1.0, 0.3333, 0.2366], ["H", 0.3333, 1.0, 0.2584], ["H", 0.1667, 0.1667, 0.2584], ["H", 0.3333, 0.5, 0.2584], ["H", 0.5, 0.8333, 0.2584], ["H", 0.6667, 0.6667, 0.2584], ["H", 0.6667, 0.1667, 0.2584], ["H", 0.8333, 0.5, 0.2584], ["H", 0.0, 0.8333, 0.2584], ["H", 1.0, 0.3333, 0.2584], ["O", 0.4853, 0.5795, 0.8681], ["Sn", 0.3235, 0.832, 0.9324], ["Sn", 0.6678, 0.1723, 0.6616], ["O", 0.4753, 0.6061, 0.7528], ["Al", 0.0121, 0.8311, 0.9453], ["O", 0.3371, 0.1735, 0.961], ["O", 0.294, 0.9987, 0.738], ["O", 0.526, 0.0179, 0.6395], ["O", 0.182, 0.669, 0.7459], ["O", 0.011, 0.5045, 0.6423], ["O", 0.3125, 0.2961, 0.7523], ["O", 0.4788, 0.3212, 0.9047], ["O", 0.4663, 0.7857, 0.9137], ["Sn", 0.1552, 0.5823, 0.8233], ["Sn", 0.9324, 0.9401, 0.8399], ["O", 0.8344, 0.3406, 0.6812], ["Sn", 0.8155, 0.5094, 0.6691], ["O", 0.522, 0.5264, 0.9631], ["Sn", 0.601, 0.2934, 0.875], ["Sn", 0.8393, 0.1232, 0.7183], ["O", 0.1325, 0.9974, 0.8431], ["Sn", 0.8522, 0.0093, 0.9354], ["O", 0.6482, 0.6851, 0.9127], ["O", 0.4915, 0.6619, 0.698], ["O", 0.6209, 0.458, 0.6861], ["O", 0.9917, 0.6281, 0.69], ["O", 0.9931, 0.3528, 0.9099], ["Sn", 0.4677, 0.161, 0.9355], ["O", 0.7546, 0.0192, 0.7541], ["O", 0.3488, 0.4026, 0.695], ["Al", 0.6147, 0.7196, 0.7795], ["Sn", 0.0305, 0.4726, 0.7563], ["Sn", 0.4459, 0.0135, 0.7119], ["O", 0.6579, 0.3101, 0.9607], ["O", 0.5712, 0.9228, 0.8536], ["O", 0.7504, 0.9719, 0.8999], ["O", 0.1584, 0.3722, 0.6444], ["O", 0.5067, 0.3544, 0.8443], ["O", 0.4444, 0.8543, 0.7373], ["Sn", 0.6016, 0.803, 0.8806], ["Sn", 0.3008, 0.188, 0.8418], ["O", 0.9885, 0.4625, 0.9611], ["Sn", 0.4106, 0.9239, 0.8383], ["O", 0.8257, 0.1563, 0.9583], ["O", 0.2875, 0.8893, 0.6841], ["O", 0.7667, 0.2997, 0.8574], ["Sn", 0.0217, 0.5248, 0.8847], ["Sn", 0.3416, 0.6449, 0.7282], ["Al", 0.3977, 0.4245, 0.8919], ["O", 0.1826, 0.4358, 0.7416], ["O", 0.7151, 0.5213, 0.8752], ["O", 0.2567, 0.2785, 0.8115], ["O", 0.3215, 0.6767, 0.6409], ["O", 0.099, 0.7243, 0.7977], ["O", 0.0159, 0.8881, 0.6906], ["O", 0.8689, 0.8387, 0.8042], ["O", 0.1096, 0.4342, 0.8601], ["Sn", 0.9162, 0.8826, 0.7278], ["Sn", 0.6283, 0.5709, 0.8411], ["O", 0.5415, 0.5711, 0.803], ["O", 0.3962, 0.9436, 0.795], ["Sn", 0.3439, 0.4297, 0.7831], ["O", 0.7509, 0.7285, 0.7567], ["O", 0.6437, 0.2071, 0.9105], ["O", 0.4695, 0.9888, 0.9595], ["O", 0.6824, 0.822, 0.642], ["Sn", 0.5059, 0.6675, 0.9416], ["O", 0.2656, 0.7382, 0.85], ["Sn", 0.8972, 0.6962, 0.7841], ["Sn", 0.1644, 0.4754, 0.9394], ["Sn", 0.1623, 0.6912, 0.6663], ["Sn", 0.0504, 0.24, 0.8787], ["O", 0.4525, 0.4612, 0.6416], ["O", 0.9421, 0.1184, 0.8468], ["O", 0.3459, 0.9928, 0.9103], ["O", 0.6707, 0.3455, 0.6403], ["O", 0.6862, 0.2621, 0.7941], ["O", 0.2231, 0.5798, 0.6914], ["Sn", 0.8367, 0.8381, 0.6654], ["Sn", 0.8163, 0.3173, 0.9372], ["O", 0.7821, 0.7035, 0.702], ["O", 0.2743, 0.5596, 0.7951], ["O", 0.2515, 0.1507, 0.6927], ["O", 0.3273, 0.1527, 0.6404], ["O", 0.3239, 0.6646, 0.9612], ["O", 0.9824, 0.57, 0.846], ["Sn", 0.6972, 0.333, 0.7542], ["O", 0.6507, 0.06, 0.6972], ["O", 0.8151, 0.9461, 0.6993], ["O", 0.8293, 0.6644, 0.6426], ["O", 0.1465, 0.8247, 0.6384], ["O", 0.8551, 0.6739, 0.9577], ["O", 0.8621, 0.306, 0.7398], ["O", 0.1555, 0.3281, 0.9628], ["O", 0.8497, 0.1949, 0.6407], ["Sn", 0.5972, 0.5721, 0.719], ["O", 0.0097, 0.0933, 0.7372], ["O", 0.0266, 0.1265, 0.9127], ["O", 0.0162, 0.2578, 0.6944], ["O", 0.9684, 0.7998, 0.909], ["O", 0.9779, 0.962, 0.9603], ["O", 0.0273, 0.8336, 0.755], ["O", 0.8777, 0.5278, 0.7615], ["Sn", 0.3464, 0.5364, 0.6646], ["O", 0.1689, 0.6372, 0.9144], ["Sn", 0.1792, 0.988, 0.6654], ["Sn", 0.7891, 0.6256, 0.913], ["Sn", 0.5778, 0.9827, 0.7707], ["O", 0.8629, 0.4903, 0.9124], ["O", 0.9947, 0.4258, 0.7995], ["Sn", 0.2183, 0.8502, 0.7654], ["O", 0.5116, 0.1817, 0.6862], ["O", 0.6736, 0.8479, 0.9603], ["O", 0.2523, 0.2841, 0.8739], ["O", 0.0102, 0.9859, 0.6414], ["O", 0.5973, 0.4315, 0.7457], ["O", 0.567, 0.1308, 0.7465], ["O", 0.3365, 0.4951, 0.9183], ["Al", 0.9882, 0.3365, 0.6618], ["Sn", 0.8224, 0.4005, 0.821], ["O", 0.4277, 0.1033, 0.8524], ["Sn", 0.4348, 0.301, 0.6713], ["Sn", 0.1813, 0.2541, 0.7197], ["O", 0.16, 0.8268, 0.9592], ["O", 0.5786, 0.8392, 0.7947], ["O", 0.7486, 0.7809, 0.8559], ["O", 0.7713, 0.5516, 0.8142]]}, "definitions": "The barrier for holes is the channel's valence edge less the insulator's, and that for electrons is the insulator's conduction edge less the channel's. By our own rule, the glass's valence edge passes over one filled level for every 20 anions, which in oxides usually puts it 0.2 to 0.7 eV under the highest, and with nitrogen can put it further. Its conduction edge passes over up to as many empty levels that are spread over fewer than ten atoms.", "run_times": ["r²SCAN and HSE06 on the channel's crystal (4 atoms): 11 s on 16 vCPUs (Intel Xeon).", "melt, quench and vibrations of the glass with PET-MAD, 6 runs (112 atoms): 1,582 to 2,910 s each on 4 vCPUs (AMD EPYC, Intel Xeon).", "r²SCAN relaxation of the glass in the DFT code, 6 runs (112 atoms): 161 to 542 s each on 16 vCPUs (AMD EPYC).", "levels of the glass in the DFT code, once with HSE06 and twice with dielectric-dependent PBE0, 6 runs (112 atoms): 300 to 754 s each on 16 vCPUs (AMD EPYC, Intel Xeon).", "melt and quench of the insulator on the channel with PET-MAD, 10 runs (295 atoms): 721 to 1,666 s each on 16 vCPUs (AMD EPYC, Intel Xeon).", "r²SCAN relaxation of the stack in the DFT code, 10 runs (385 atoms): 382 to 827 s each on 16 vCPUs (AMD EPYC, Intel Xeon)."]}